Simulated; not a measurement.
{"formula": "TiMnCu4In2", "space_group": "P4/mmm", "property": "magnetic ground state among collinear orders", "method": {"name": "r²SCAN", "program": "dft", "known_error": "On metals of V to Ni other than oxides and halides in our tests, it told rightly whether a magnet has a net moment or is an antiferromagnet in 82 of 96, made strong magnets' net moments 14% too large on average, and gave moments to 13 of 22 that have no magnetic order. Its competing phases and elements may have used any of our builds. Put on one zero, their energies agreed within 0.13 meV per atom in nine of ten, but about one magnetic run in fifty ended in another state."}, "notes": ["The moments are spins alone, and a site's is that within a sphere whose radius is about 0.4 of its atom's shortest bond.", "The polarisation is averaged over about 0.1 eV.", "Moments that are too large can reverse the polarisation's sign, as they do in iron.", "In our tests r²SCAN made most magnetic metals' net moments too large, a few by over half. A weak moment can be several times too large, and even a large one may not be real."], "caution": "Some of these results are doubtful; see the notes after them.", "values": {"magnetic_order": "ferromagnetic", "kind_of_order_is_decided_in_this_method": true, "net_moment_μB_per_formula_unit": 4.33, "magnetisation_T": 0.42, "site_moments_μB": {"Ti": 0.23, "Mn": 4.01}, "spin_polarisation_at_fermi_level_percent": 22, "list_of_orders": [{"order": "parallel spins", "energy_meV_per_magnetic_atom": 0}, {"order": "spins opposed in none of the Mn–Mn pairs at 4.39 Å and half at 6.16 Å", "energy_meV_per_magnetic_atom": 19.8}, {"order": "spins opposed in none of the Mn–Mn pairs at 4.39 Å and all at 6.16 Å", "energy_meV_per_magnetic_atom": 42}, {"order": "spins opposed in all of the Mn–Mn pairs at 4.39 Å and none at 6.16 Å", "energy_meV_per_magnetic_atom": 64}]}, "structure": {"cell": {"a": 4.391, "c": 6.156}, "sites": [["Ti", "1a", 0, 0, 0], ["Mn", "1d", 0.5, 0.5, 0.5], ["Cu", "4i", 0, 0.5, 0.2493], ["In", "1b", 0, 0, 0.5], ["In", "1c", 0.5, 0.5, 0]], "relaxed_in": "r²SCAN", "starting_structure": "a calculated one from the Open Quantum Materials Database"}, "ground_state": {"method": "r²SCAN", "program": "dft", "energy_above_hull_meV_per_atom": 26}, "notes_on_the_results": {"notes": ["By their coarse meshes of k-points, the list's energies can be several meV off.", "This is the lowest state found from seven collinear starts. The list's distances and energies, per Mn, are from rougher runs with fewer k-points, on the structure relaxed from parallel spins. With the two compared states relaxed and with the full k-points, the best other state of short period (spins opposed in none of the pairs at 4.39 Å and all at 6.16 Å) lies 35 meV per Mn higher. An order that turns over less often, as with two layers up and two down, or unevenly, as with one spin in four, lies closer to parallel spins, at +17.2 meV per Mn with the full k-points, but isn't counted as the best other state. The list leaves out further states, from +81 up."]}}